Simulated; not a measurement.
{"formula": "Cd3MnS4", "space_group": "P-43m", "property": "relaxed structure and formation energy", "method": {"name": "r²SCAN+rVV10", "program": "dft"}, "notes": ["A learned potential took the relaxation's first steps, and DFT finished it. No distortion of lower symmetry was looked for, except any that an order of spins or orbitals brings, so the crystal may be unstable against one.", "The hull is built from a list of measured and predicted phases of these elements, in the same method. Most of those were relaxed by a learned potential and then loosely by DFT, which in a few left the potential's cell as it was.", "In our tests the cohesive energies of 22 transition metals missed by 0.4 eV per atom on average, and a compound carries its elements' errors in proportion.", "Its gap is called direct or indirect in the zone of the magnetic cell, which is twice as large as the crystal's primitive cell and folds its bands.", "Without a U, the gap in r²SCAN+rVV10 of a compound with moments on an open d shell can be several times too narrow.", "r²SCAN+rVV10 can choose the wrong magnetic order, or give one to a crystal that really has none."], "caution": "Some of these results are doubtful; see the notes after them.", "structure": {"cell": {"a": 5.778}, "sites": [["Cd", "3c", 0, 0.5, 0.5], ["Mn", "1a", 0, 0, 0], ["S", "4e", 0.2413, 0.2413, 0.2413]], "relaxed_in": "r²SCAN+rVV10", "before_relaxation": {"source": "a calculated one, made by putting other elements into a structure from the Materials Project or the Crystallography Open Database and relaxing it with the learned potential PET-OMat", "space_group": "P-43m", "cell": {"a": 5.848}, "sites": [["Cd", "3c", 0, 0.5, 0.5], ["Mn", "1a", 0, 0, 0], ["S", "4e", 0.2396, 0.2396, 0.2396]]}}, "values": {"formation_energy_eV_per_atom": -0.852, "energy_above_hull_meV_per_atom": 13, "cohesive_energy_eV_per_atom": 3.32, "band_gap_eV": 1.53, "gap_is_direct": true, "least_direct_gap_eV": 1.53, "density_g_per_cm3": 4.48, "volume_Å3_per_atom": 24.11, "magnetic_order": "antiferromagnetic", "kind_of_order_is_decided_in_this_method": true, "net_moment_μB_per_formula_unit": 0.0, "dimensions_of_bonding": 3, "is_polar": false, "nearest_neighbours_Å": {"Mn–S": 2.41, "Cd–S": 2.53}, "neighbours": {"Cd": "4 S at 2.53 Å [CdS₄ tetrahedron]", "Mn": "4 S at 2.41 Å [MnS₄ tetrahedron]", "S": "1 Mn at 2.41 Å and 3 Cd at 2.53 Å"}, "lowest_mixture_of_other_formulas": [{"formula": "CdS", "space_group": "P6_3mc", "share_of_atoms": 0.75, "formation_energy_eV_per_atom": -0.786, "structure_is_from": "the Materials Project"}, {"formula": "MnS", "space_group": "F-43m", "share_of_atoms": 0.25, "formation_energy_eV_per_atom": -1.103, "structure_is_from": "the Materials Project"}], "energy_above_that_mixture_meV_per_atom": 13}, "notes_on_the_results": {"notes": ["Through its 4 S, Cd shares corners with 8 Cd (Cd–S–Cd 108°) and 4 Mn. Through its 4 S, Mn shares corners with 12 Cd.", "The formation energy is relative to hcp Cd, antiferromagnetic δ-Mn (lower in r²SCAN+rVV10 than its usual form) and orthorhombic S₈.", "The MnS in the mixture lies 13 meV per atom below its usual form, which is in space group Fm-3m (COD 9008675).", "Another structure of this formula, one from Alexandria in space group Pmn2_1, lies 4 meV per atom below the crystal, which counts as a tie, and has nearly the same volume."], "on_the_method": {"known_error": "On compounds with a large volume per atom in our tests, it missed measured formation enthalpies by 0.06 eV per atom and volumes by 1.7% on average. Its competing phases and elements may have used any of our builds. Put on one zero, their energies agreed within 0.13 meV per atom in nine of ten, but about one magnetic run in fifty ended in another state."}}, "run_times": {"relaxation_and_ground_state": ["r²SCAN+rVV10 single point, 7 runs (spin-polarised): from 13 s (8 atoms, 4×4×4 k-mesh, light settings) to 29 s (8 atoms, 256 k-points) on 4 vCPUs (Intel Xeon), summing to 2.4 min.", "r²SCAN+rVV10 single point, 2 runs (16 atoms, 128 k-points, spin-polarised): 8 to 15 s each on 16 vCPUs.", "r²SCAN+rVV10 relaxation (8 atoms, 54 k-points, spin-polarised, 5 steps): 23 s on 4 vCPUs (Intel Xeon).", "r²SCAN+rVV10 single point with band energies, 2 runs (16 atoms, 128 k-points, spin-polarised): 27 s (bands at 24 k-points) and 29 s (bands at 58 k-points) on 16 vCPUs (Intel Xeon).", "Together these used 32 vCPU-minutes."]}}